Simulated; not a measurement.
{"material": "A free film of polar orthorhombic (Pmn2₁) HfO2 with (010) faces, 8 layers of cations thick, at its crystal's own lattice, bare", "series": ["A free film of HfO2 with faces that come from the fluorite cube's {100}, 8 layers of cations thick, at its crystal's own lattice, bare. What changes is the phase and its face.", "A free film of polar orthorhombic (Pmn2₁) HfO2 with (010) faces, at its crystal's own lattice, bare. What changes is the thickness."], "method": "Plane-wave PAW DFT in VASP 6.6.1, with static nuclei and a 600 eV cutoff, on a neutral periodic film of Hf16O32 with 14 Å of vacuum and a dipole correction. It was cut from the crystal's r²SCAN+rVV10 structure (indexed on a cell of 3.406, 5.131 and 3.787 Å at 90.0°, 90.0° and 90.0°), with a face of 5.093 × 5.093 Å at 96.1°. Energies are on a 2×2 k-mesh that is shifted off Γ. Levels are on a 2×2 one with Γ, which can miss a band's edge, and so are HSE06's energies, as differences from r²SCAN+rVV10's. One-shot HSE06 is HSE06's energy and levels on r²SCAN+rVV10's orbitals, without self-consistency. There is no vibrational energy, substrate or electrode. The learned potential PET-MAD, with an electrostatic term of ours, relaxed 426 arrangements of a face on 2 cuts of the crystal, with the inside held, and then 25 whole films. It also relaxed 2 starts made from the forms that like films take at another thickness or strain, in a smaller cell or in a like compound. With steps from PET-MAD, r²SCAN+rVV10 relaxed 3 structures, and this is the lowest that keeps the phase. The others ended +0.12 and -0.13 eV from it. No larger cell was searched, and no other phase unless this film or a like one fell into it. Every atom was free, with no symmetry. The other functionals' values are single points on that structure and on its crystal's. By our own marks, a film keeps its phase if at most a twentieth of its middle layers' bonds break, as few are new, and as vectors they lie within 0.35 Å of the crystal's on average. A bond that moves by over 1.2 Å counts as broken.", "known_errors": ["r²SCAN+rVV10's bare surface energies, as means over Wulff shapes, against 17 measured on oxides, nearly all by calorimetry on powders: 28% off on average (our mark is 25%), and 7 are too large in size; the changes between them are 79% off (mark 50%), and 37 of 49 go the right way. This missed our marks. The measurements disagree too: monoclinic ZrO2 has 3.45 J/m² by its heat of solution (Radha et al., 2009), and 1.93 by that of adsorbing water (Drazin and Castro, 2015).", "r²SCAN+rVV10's shifts of the outer atoms, against 18 from diffraction on TiO2, Al2O3, MgO and ZnO: 64% off on average (our mark is 40%), and 12 are too large in size; 16 of 18 have the right sign. This missed our marks.", "The crystals' ionisation energies in HSE06, one-shot or self-consistent, against 9 from photoemission on oxides and GaN: 7% off on average (our mark is 10%), and 3 are too large in size; the changes between them are 71% off (mark 50%), and 24 of 27 go the right way. This missed our marks.", "A search with twice the effort, from another seed, found a lower form, by over 0.02 J/m², in 0 of 40 bare films that keep their phase. The largest gain was 0.00 J/m², or 0% of their mean surface energy.", "The records give the forms so found, but a film with no such start may have missed as much.", "In PBEsol, Quantum ESPRESSO's energies for each area differ from VASP's by 1.1% on average, in 82 of our bare films.", "On average over the 348 of our bare HfO2 films that had both, one-shot HSE06 differs from self-consistent HSE06 by 0.3% in the energy for each area, +0.05 eV (+0.6%) in the ionisation energy and +0.13 eV (+2.5%) in the gap.", "Another code, our DFT code, with its own PAW files, puts the polar, antipolar and tetragonal crystals' r²SCAN+rVV10 energies over the monoclinic's within 2.1 meV per cation of VASP's, and within 3.5%."], "doubts": ["Some of these results are doubtful; see the notes after them."], "thickness_at_the_crystal's_density_nm": 2.05, "r²SCAN+rVV10_phase": "Of the 68 bonds that its middle has as cut, it has broken 2, and it has made 2 new. As vectors they lie 0.14 Å from the crystal's. The coordination there is 6.6. So it keeps its phase. It is only metastable, as another film that was found lies 0.13 eV a cell (8 meV per cation) lower in r²SCAN+rVV10, at the same lattice. Of the 68 bonds that that one's middle has as cut, it has broken 4, and it has made 4 new. As vectors they lie 0.26 Å from the crystal's. The coordination there is 6.5. So it has left its phase, as it was cut. Of the compound's crystals that we calculated, each turned and strained to fit, the nearest to its middle is polar orthorhombic (Pmn2₁), with the atoms a root-mean-square 0.42 Å off, and the next is tetragonal (P4₂/nmc), at 0.42 Å. That is no close fit.", "energies": {"about": "The film's energy over that of its crystal, for the area of its two faces, so it's their mean.", "surface_energy_J_per_m2": {"r²SCAN+rVV10": 1.276, "r²SCAN": 0.987, "PBEsol": 0.944, "LDA": 1.236, "one-shot HSE06": 0.8, "HSE06": 0.799, "spread_as_percent_of_the_main_value": 37}, "the_compound's_usual_phase": "monoclinic (P2₁/c)", "the_film's_energy_over_that_phase's_crystal_meV_per_cation": {"r²SCAN+rVV10": 366.7, "r²SCAN": 323.6, "PBEsol": 305.0, "LDA": 349.8, "one-shot HSE06": 297.2, "HSE06": 296.3}, "its_own_crystal's_part_of_that_meV_per_cation": {"r²SCAN+rVV10": 109.9, "r²SCAN": 125.0, "PBEsol": 115.1, "LDA": 101.0, "one-shot HSE06": 136.2, "HSE06": 135.6}}, "r²SCAN+rVV10_stress": {"about": "The film's stress beyond its crystal's, as the mean of its two faces. It's positive where a face would shrink, and x is along the cell's first axis.", "surface_stress_N_per_m": {"xx": 1.24, "yy": 1.79, "xy": 2.53}}, "r²SCAN+rVV10_polarisation": {"cations'_mean_shift_against_the_anions_along_x_y_and_the_normal_A": {"in_the_crystal": [0.233, -0.21, 0.0], "in_the_film's_middle": [0.232, -0.208, -0.01]}, "about_that_shift": "The film's is the crystal's, plus the mean change in each middle cation's offset from the centre of the 8 anions that are its nearest in the unstrained crystal.", "that_shift_in_the_middle_along_the_crystal's_as_percent_of_it": 99}, "levels_eV": {"the_top's_vacuum_over_the_bottom's": {"r²SCAN+rVV10": 0.01, "r²SCAN": 0.01, "PBEsol": 0.0, "LDA": 0.0, "HSE06": 0.0}, "about_the_edges": "Against the vacuum beside each face. The film's own edges are its last filled and first empty levels, wherever in the film they lie. The crystal's edges are those of the bulk, placed by the mean potential at the middle layers' cations, so they leave out surface states and confinement. The levels' k-mesh misses the film's lowest empty level, so its electron affinity and gap aren't given. The levels' k-mesh misses the crystal's lowest empty level, so its electron affinity and gap aren't given.", "the_film's_own_edges": {"r²SCAN+rVV10": {"top": {"ionisation_energy": 8.24}, "bottom": {"ionisation_energy": 8.23}}, "one-shot HSE06": {"top": {"ionisation_energy": 9.02}, "bottom": {"ionisation_energy": 9.02}}, "HSE06": {"top": {"ionisation_energy": 9.0}, "bottom": {"ionisation_energy": 8.99}}}, "the_crystal's_edges": {"r²SCAN+rVV10": {"top": {"ionisation_energy": 8.39}, "bottom": {"ionisation_energy": 8.38}}, "one-shot HSE06": {"top": {"ionisation_energy": 9.15}, "bottom": {"ionisation_energy": 9.15}}, "HSE06": {"top": {"ionisation_energy": 9.17}, "bottom": {"ionisation_energy": 9.16}}}}, "r²SCAN+rVV10_structure": {"about": "Coordinations are Hoppe's effective ones, with their weighted bond lengths. An anion's charge is Bader's, with its hydrogens'. A face's anions are those down to 1.2 Å under its outer layer of cations.", "space_group_within_0.05_A": "Pm", "its_cut_leaves_two_like_faces": true, "the_crystal": {"coordination": 6.7, "bond_A": 2.128, "bader_charge_e": 2.66, "anions": ["4 O on 3 cations at 2.09 Å, -1.31 e", "4 O on 4 cations at 2.19 Å, -1.34 e"]}, "layers_of_cations_from_the_top": {"coordination": [5.0, 6.1, 6.5, 6.6, 6.6, 6.6, 6.2, 5.1], "bond_A": [2.058, 2.098, 2.114, 2.124, 2.127, 2.128, 2.112, 2.064], "bader_charge_e": [2.6, 2.63, 2.64, 2.65, 2.66, 2.66, 2.65, 2.6]}, "spacings_between_them_A": [2.454, 2.828, 2.439, 2.7, 2.443, 2.704, 2.461], "their_changes_from_the_crystal's_percent": [0.8, 4.9, 0.2, 0.1, 0.3, 0.3, 1.1], "each_face's_anions_and_any_foreign_ones_inside": {"top": ["2 O on 2 cations at 1.98 Å, -1.24 e", "2 O on 4 cations at 2.21 Å, -1.36 e"], "bottom": ["2 O on 2 cations at 1.98 Å, -1.24 e", "2 O on 4 cations at 2.21 Å, -1.35 e"]}, "cell_A": [[5.093, 0.0, 0.0], [-0.539, 5.065, 0.0], [0.0, 0.0, 34.1]], "fractional_positions": {"O": "0.0919 0.9047 0.7942; 0.5919 0.4047 0.7942; 0.0923 0.4043 0.7403; 0.5923 0.9043 0.7403; 0.0949 0.9019 0.7170; 0.5949 0.4019 0.7170; 0.1537 0.3435 0.6632; 0.6537 0.8435 0.6632; 0.1907 0.8065 0.6391; 0.6907 0.3065 0.6391; 0.2530 0.2442 0.5831; 0.7530 0.7442 0.5831; 0.2519 0.7453 0.5648; 0.7519 0.2453 0.5648; 0.6787 0.8187 0.5089; 0.1787 0.3187 0.5089; 0.1779 0.8195 0.4879; 0.6779 0.3195 0.4879; 0.2532 0.2442 0.4315; 0.7532 0.7442 0.4315; 0.2531 0.7443 0.4146; 0.7531 0.2443 0.4146; 0.1779 0.3194 0.3584; 0.6779 0.8194 0.3584; 0.6806 0.3166 0.3366; 0.1806 0.8166 0.3366; 0.2485 0.2487 0.2824; 0.7485 0.7487 0.2824; 0.2521 0.7451 0.2603; 0.7521 0.2451 0.2603; 0.2529 0.2444 0.2058; 0.7529 0.7444 0.2058", "Hf": "0.3421 0.1543 0.7644; 0.8421 0.6543 0.7644; 0.3408 0.6564 0.6925; 0.8408 0.1564 0.6925; 0.5062 0.9910 0.6095; 0.0062 0.4910 0.6095; 0.0057 0.9916 0.5380; 0.5057 0.4916 0.5380; 0.5064 0.9911 0.4588; 0.0064 0.4911 0.4588; 0.0058 0.9915 0.3872; 0.5058 0.4915 0.3872; 0.0033 0.4939 0.3079; 0.5033 0.9939 0.3079; 0.0022 0.9951 0.2357; 0.5022 0.4951 0.2357"}}, "notes_on_the_results": {"doubts": ["No barrier towards the lower film was calculated, so this one may only rest on a shoulder on the way there."]}, "run_times": ["a crystal's r²SCAN+rVV10 relaxation in VASP, with steps from PET-MAD, 6 runs (12 atoms): 264 to 519 s each on 8 vCPUs (AMD EPYC).", "a search of the faces with the learned potential PET-MAD, 3 runs (48 atoms): 95 to 222 s each on 16 vCPUs (AMD EPYC).", "a film's r²SCAN+rVV10 relaxation in VASP, with steps from PET-MAD, 3 runs (48 atoms): 619 to 917 s each on 16 vCPUs (AMD EPYC).", "relaxations with the learned potential PET-MAD, 3 runs (48 atoms): 20 to 44 s each on 8 vCPUs (AMD EPYC, Intel Xeon).", "a film's single points in VASP, in r²SCAN+rVV10, r²SCAN, PBEsol and the LDA, with Bader's charges by critic2 (48 atoms): 1,075 s on 16 vCPUs (Intel Xeon).", "a film's one-shot HSE06 single point in VASP, after one in r²SCAN+rVV10 (48 atoms): 622 s on 16 vCPUs (AMD EPYC).", "a film's HSE06 single point in VASP, after one in r²SCAN+rVV10 (48 atoms): 4,040 s on 32 vCPUs (AMD EPYC).", "a crystal's single points in VASP, in r²SCAN+rVV10, r²SCAN, PBEsol and the LDA, with Bader's charges by critic2, 2 runs (12 atoms): 183 to 302 s each on 8 vCPUs (AMD EPYC).", "a crystal's one-shot HSE06 single point in VASP, after one in r²SCAN+rVV10, 3 runs (12 atoms): 73 to 155 s each on 8 vCPUs (AMD EPYC, Intel Xeon).", "a crystal's HSE06 single point in VASP, after one in r²SCAN+rVV10 (12 atoms): 476 s on 16 vCPUs (AMD EPYC).", "a crystal's HSE06 single point in VASP, after one in r²SCAN+rVV10, 2 runs (12 atoms): 583 to 634 s each on 32 vCPUs (AMD EPYC).", "a crystal's r²SCAN+rVV10 relaxation in VASP, with steps from PET-MAD, 3 runs (12 to 24 atoms): 415 to 482 s each on 16 vCPUs (AMD EPYC).", "a crystal's single points in VASP, in r²SCAN+rVV10, r²SCAN, PBEsol and the LDA, with Bader's charges by critic2 (12 atoms): 176 s on 16 vCPUs (AMD EPYC)."]}